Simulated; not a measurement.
{"formula": "GdBrF2", "space_group": "R-3m", "property": "Bader charges", "method": {"name": "r²SCAN+rVV10, with Bader's analysis of the density", "program": "our DFT code", "known_error": "In our tests on over 100 crystals, our DFT code's and VASP's mean charges of an element differed by 0.01 e in the median, and by about 0.3 e at most, in perchlorates, where our DFT code's match a calculation with all the electrons."}, "notes": ["A Bader charge is not an oxidation state: in a salt it's usually smaller, and in an alloy it also counts how the atoms share the space.", "Our own script averages the atoms' charges, and gives any maximum of the density on a bond between two like atoms of a non-metal or metalloid to those atoms.", "The remaining notes are on the crystal's structure and ground state.", "The gap of a halide in r²SCAN+rVV10 is typically 25 to 35% too narrow, by our tests.", "r²SCAN+rVV10 can choose the wrong magnetic order, or give one to a crystal that really has none."], "caution": "The crystal's structure or ground state is in some doubt; see the notes after the results.", "structure": {"cell": {"a": 3.989, "c": 31.385}, "sites": [["Gd", "6c", 0, 0, 0.1125], ["Br", "6c", 0, 0, 0.2833], ["F", "6c", 0, 0, 0.1856], ["F", "6c", 0, 0, 0.4511]], "relaxed_in": "r²SCAN+rVV10", "starting_structure": "a calculated one, made by putting other elements into a structure from the Materials Project or the Crystallography Open Database and relaxing it with the learned potential PET-OMat"}, "values": {"mean_charges_e": {"Gd": 2.27, "Br": -0.67, "F": -0.8}, "mean_basin_volumes_Å3": {"Gd": 14.2, "Br": 35.6, "F": 11.1}}, "ground_state": {"method": "r²SCAN+rVV10", "program": "our DFT code", "energy_above_hull_meV_per_atom": 0, "magnetic_order": "ferromagnetic", "kind_of_order_is_decided_in_this_method": false}, "notes_on_the_results": {"notes": ["The remaining notes are on the crystal's structure and ground state.", "The magnetic order is undecided, since the lowest states are too close to rank with confidence."]}, "run_times": {"this_property": ["Our DFT code, r²SCAN+rVV10 single point with Bader charges (8 atoms, 338 k-points, spin-polarised): 37 s on 4 vCPUs (AMD EPYC)."]}}